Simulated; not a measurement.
{"formula": "Ba8InGe2", "space_group": "C2/m", "property": "magnetic moments under pressure", "method": {"name": "r²SCAN, from cells of slightly less and more volume with the shape and atoms relaxed, at 0 K", "program": "dft", "known_error": "In our tests of r²SCAN on three strongly magnetic metals, the net moment's fall with pressure was within 12% of the measured one in two of them, but three times too small in YFe₂, and in 29 crystals whose d ln m/d ln V was 1 or more, another meta-GGA found no magnetic order in half, and typically differed by a factor of two in the rest."}, "caution": "The crystal's structure or ground state is in some doubt; see the notes after the results.", "structure": {"cell": {"a": 21.323, "b": 5.81, "c": 8.092, "beta": 102.93}, "sites": [["Ba", "4i", 0.0927, 0, 0.4425], ["Ba", "4i", 0.1695, 0, 0.9553], ["Ba", "4i", 0.2935, 0, 0.6736], ["Ba", "4i", 0.4572, 0, 0.2034], ["In", "2a", 0, 0, 0], ["Ge", "4i", 0.3022, 0, 0.2755]], "relaxed_in": "r²SCAN", "starting_structure": "a calculated one from the Alexandria database"}, "values": {"log_moment_slope_with_log_volume": 0.39, "hydrostatic_bulk_modulus_GPa": 16.1}, "ground_state": {"method": "r²SCAN", "program": "dft", "energy_above_hull_meV_per_atom": 58, "magnetic_order": "antiferromagnetic"}, "notes_on_the_results": {"notes": ["With 2% less and more volume (steps of 0.02 in ln V), and the shape and atoms relaxed, in the same magnetic order, the pressure changes by +0.34 and −0.31 GPa, which is a bulk modulus of 16.1 GPa. Each 1% of volume changes a by 0.38%, b by 0.28% and c by 0.29%, and the angles too.", "The integral of the spin density's size, which is 0.30 μB per atom, changes by −0.82% when squeezed and by +0.73% when stretched, so d ln m/d ln V is 0.39.", "The remaining notes are on the crystal's structure and ground state.", "DFT often gives a metal weak moments that the real one lacks, so this one's may not be real."]}, "run_times": {"this_property": ["r²SCAN relaxation in a fixed cell, 7 runs (22 atoms, 100 k-points, spin-polarised): from 1.9 min (3 steps) to 7.7 min (4 steps) on 16 vCPUs, summing to 36 min."]}}